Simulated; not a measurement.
{"formula": "SrLa2O4", "space_group": "Fd-3m", "property": "point defect", "of": {"defect": "interstitial O"}, "method": {"name": "HSE06 supercell at one k-point, with the atoms held where r²SCAN left them after a search in PBEsol, and corrected for its size", "program": "VASP 6.6.1, with our DFT code for the band gap and the permittivities, and pydefect 0.10.1 for the correction"}, "notes": ["Only its likeliest places were calculated, so a lower one may have been missed.", "The remaining notes are on the crystal's structure and ground state.", "The gap in r²SCAN is typically 20 to 30% too narrow, by our tests."], "caution": "Some of these results are doubtful; see the notes after them.", "values": {"stable_charges": null, "transition_levels": null}, "structure": {"origin_choice": 2, "cell": {"a": 10.321}, "sites": [["Sr", "8a", 0.125, 0.125, 0.125], ["La", "16d", 0.5, 0.5, 0.5], ["O", "32e", 0.264, 0.264, 0.264]], "relaxed_in": "r²SCAN", "starting_structure": "a calculated one from the Materials Project"}, "ground_state": {"method": "r²SCAN", "program": "our DFT code", "energy_above_hull_meV_per_atom": 72, "magnetic_order": "none"}, "notes_on_the_results": {"notes": ["Charges from +2 to −2 were calculated, in a supercell of 56 atoms whose images lie 10.3 Å apart. There, at one mean-value k-point, away from Γ, VASP relaxed 16 defect structures with PBEsol, and then, with r²SCAN, the best at each charge that the defect held. A relaxation stops, often at its first step in the second functional, once it is predicted to gain under 4 meV more in the first or 8 meV in the second, and that gain is counted. One that runs out of steps may have up to 50 meV left. The size correction (after Kumagai and Oba) uses a static permittivity of 16.8.", "VASP then ran HSE06 on five of the defect's structures and on the perfect cell, with the atoms held. Those are the states that were stable in r²SCAN or might become so, and the hybrid hasn't tested any other charge. The valence-band top is the perfect cell's highest level, moved by r²SCAN's step from its k-point to the true top, and the gap of 5.1 eV is HSE06's by our DFT code.", "Its levels in HSE06 aren't settled, since not every run finished soundly.", "Counting from the valence-band top, the study from r²SCAN's energies, in the same gap, has (+1/0) at 0.76 eV; (0/−2) at 2.45 eV.", "These further numbers aren't settled. By HSE06's own states, at +1, 0, −1 and −2, (+1/0) lies 0.47 eV above the valence-band top, and (0/−2) lies 2.56 eV below the conduction-band bottom.", "The remaining notes are on the crystal's structure and ground state.", "Another structure of this formula, one from the Materials Project in space group Pnma, lies 30 meV per atom below the crystal."], "on_the_method": {"known_error": "This sort of defect wasn't checked systematically, but donors' levels deeper than 0.1 eV were 0.3 eV from measured ones on average, and anion vacancies' 0.5 eV."}}, "run_times": {"this_property": ["Our DFT code, r²SCAN single point (14 atoms, 4×4×4 k-mesh): 8 s on 4 vCPUs (AMD EPYC).", "Our DFT code, HSE06 single point with band energies (14 atoms, 3×3×3 k-mesh, bands at 2 k-points): 36 s on 16 vCPUs (AMD EPYC).", "Our DFT code, r²SCAN single point with band energies (14 atoms, 4×4×4 k-mesh, bands at 4 k-points): 10 s on 4 vCPUs (AMD EPYC).", "Our DFT code, r²SCAN DFPT Γ-point phonons, permittivity and Born charges with their ground state (14 atoms, 4×4×4 k-mesh, further k-points of its own for the field's response): 31 s on 16 vCPUs (AMD EPYC).", "pydefect, finite-size charge corrections, 18 runs: 1 to 4 s each on 4 vCPUs, summing to 44 s.", "Its runs, timed or not, include those on the perfect crystal, and the semilocal search for the defect's structures."]}}